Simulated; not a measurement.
{"material": "amorphous Al₀.₆Zn₀.₄O₁.₃ on 4H-SiC", "family": "amorphous insulators on GaN and silicon carbide", "design": {"channel": "4H-SiC", "host": "Al", "guest": "Zn", "share": 0.4, "nitrogen": 0}, "what": "one cell of amorphous Al₀.₆Zn₀.₄O₁.₃", "formula": "Al34Zn23O74", "method": "Quenched from the melt with the learned potential PET-MAD, which also gave the vibrations, and relaxed with its cell in r²SCAN (our DFT code). The gap with vibrations is from one snapshot, so its difference from the gap at rest is noisy. A gap is at Γ. It passes over one filled level for every 20 anions, and up to as many empty ones that are spread over fewer than ten atoms. The optical permittivity is from r²SCAN in VASP.", "check_against_measurements": {"summary": "Barriers for holes were compared with 18 photoemission values from three groups, mostly of simple oxides on GaN. A change of insulator within one group's values was 0.63 eV off, against 1.03 eV for predicting no change, but among the metal oxides alone it was hardly better than predicting no change. Barriers for electrons failed the same check (1.6 eV off, no better than no change), and oxynitrides, the interface's own dipole and the other properties are unchecked.", "properties": {"barrier for holes": {"bar": "missed, with an error in a change of 0.63 eV, where 0.5 was allowed and predicting no change gives 1.03", "least_change_taken_as_resolved": "0.65 eV"}}, "failed": {"barrier for electrons": "an error in a change of 1.63 eV, against a bar of 0.50 and 1.60 for predicting no change"}}, "known_limit": "Against 12 measured cases on GaN and SiC, ten of this method's conduction edges were within about 0.8 eV, as often high as low. MgO's was about 3 eV too low, and that of an oxide of Al and Ti 1.5 eV too high. So a change in the barrier for electrons between insulators was no better than predicting none.", "caveats": ["By our own rule, a cell is partly crystallised if its cations' strongest Bragg peak is over half a perfect crystal's. Glassy ones have 0.15 to 0.4 of it, and some lie between.", "The hybrid's gaps of these glasses can miss those of real films by about 2 eV either way. Silica's is 9.9 eV against a measured 8.9 (Afanas'ev and Stesmans, 2000), and MgO's barriers on GaN are 2.3 eV for holes and 0.1 for electrons, against a measured 1.2 and 2.8 (Supardan and colleagues, 2019)."], "quench_ps": 14.7, "partly_crystallised": false, "density_g_cm3": 3.555, "optical_permittivity_zz": 2.857, "gap_ev": {"r2scan": 3.041, "hse06": 4.236, "dielectric_dependent_pbe0": 5.971, "dielectric_dependent_pbe0_with_vibrations": 5.702}, "cations": {"Al": {"anions_around": 4.088, "median_bond_angstrom": 1.768}, "Zn": {"anions_around": 3.783, "median_bond_angstrom": 1.986}}, "largest_force_left_ev_angstrom": 0.021, "structure_from_learned_potential": {"lattice_angstrom": [[11.911, 0.0, 0.0], [0.0, 11.911, 0.0], [0.0, 0.0, 11.911]], "sites_fractional": [["O", 0.0488, 0.4426, 0.2655], ["O", 0.8963, 0.7706, 0.2795], ["Al", 0.1831, 0.813, 0.1176], ["O", 0.259, 0.4612, 0.3709], ["O", 0.1011, 0.6488, 0.405], ["Al", 0.3024, 0.3643, 0.2623], ["O", 0.8382, 0.19, 0.3032], ["Zn", 0.7317, 0.9109, 0.0678], ["O", 0.243, 0.2881, 0.1516], ["Al", 0.4207, 0.1801, 0.4499], ["O", 0.5432, 0.93, 0.7111], ["Al", 0.1145, 0.5037, 0.382], ["O", 0.2917, 0.4487, 0.754], ["Al", 0.9475, 0.8983, 0.23], ["O", 0.7234, 0.1572, 0.0828], ["Al", 0.5004, 0.946, 0.8476], ["O", 0.8895, 0.3041, 0.8701], ["Zn", 0.4593, 0.8272, 0.0579], ["Al", 0.665, 0.5421, 0.4258], ["O", 0.297, 0.1187, 0.5138], ["Al", 0.9615, 0.4732, 0.1484], ["Al", 0.2662, 0.9873, 0.951], ["Al", 0.5261, 0.9986, 0.2279], ["Al", 0.4009, 0.1873, 0.8952], ["O", 0.3824, 0.6987, 0.7695], ["O", 0.0462, 0.8778, 0.1199], ["Al", 0.5042, 0.6692, 0.8596], ["O", 0.6232, 0.357, 0.6202], ["O", 0.0247, 0.2254, 0.4323], ["Zn", 0.7228, 0.7624, 0.4624], ["Al", 0.7655, 0.1021, 0.2129], ["O", 0.5687, 0.2552, 0.4169], ["O", 0.4702, 0.5637, 0.9608], ["O", 0.839, 0.9801, 0.1795], ["O", 0.176, 0.6234, 0.8351], ["O", 0.7667, 0.0334, 0.7358], ["O", 0.399, 0.2948, 0.5507], ["O", 0.6473, 0.0558, 0.2905], ["Al", 0.3925, 0.5405, 0.3574], ["Al", 0.4959, 0.9355, 0.5711], ["Zn", 0.7504, 0.4185, 0.2207], ["Zn", 0.2294, 0.7311, 0.4744], ["O", 0.3737, 0.2488, 0.3211], ["Zn", 0.0031, 0.0043, 0.0245], ["Zn", 0.578, 0.1178, 0.0386], ["Zn", 0.8426, 0.2523, 0.0277], ["Al", 0.7287, 0.625, 0.694], ["O", 0.7665, 0.7532, 0.0904], ["O", 0.3399, 0.2009, 0.766], ["O", 0.7406, 0.4224, 0.3855], ["O", 0.294, 0.8817, 0.0466], ["O", 0.4642, 0.1261, 0.1694], ["O", 0.6114, 0.367, 0.1622], ["Zn", 0.6965, 0.9018, 0.6751], ["Al", 0.1725, 0.9562, 0.319], ["Zn", 0.3672, 0.4367, 0.8969], ["O", 0.7982, 0.5009, 0.7427], ["O", 0.9787, 0.0944, 0.7961], ["O", 0.3972, 0.4755, 0.2171], ["O", 0.1635, 0.0409, 0.6618], ["Zn", 0.9713, 0.2933, 0.2931], ["O", 0.514, 0.0842, 0.8983], ["Zn", 0.7421, 0.2657, 0.4298], ["O", 0.3558, 0.8912, 0.6053], ["Zn", 0.8337, 0.1584, 0.6577], ["Al", 0.9044, 0.3981, 0.7545], ["Zn", 0.8914, 0.7613, 0.9946], ["O", 0.6944, 0.6587, 0.3321], ["Zn", 0.6365, 0.4439, 0.7415], ["Zn", 0.5155, 0.4356, 0.061], ["O", 0.9965, 0.6829, 0.6791], ["O", 0.0501, 0.4461, 0.5008], ["Al", 0.1283, 0.5905, 0.9763], ["O", 0.2262, 0.8282, 0.2578], ["O", 0.7007, 0.6158, 0.5494], ["O", 0.0205, 0.9732, 0.3337], ["O", 0.6035, 0.6019, 0.7731], ["O", 0.8853, 0.3461, 0.1518], ["O", 0.5757, 0.9442, 0.0967], ["O", 0.9639, 0.8914, 0.7451], ["O", 0.8555, 0.9291, 0.9514], ["Zn", 0.532, 0.2659, 0.255], ["O", 0.3635, 0.6815, 0.3844], ["Al", 0.0769, 0.7265, 0.7964], ["Al", 0.8752, 0.9884, 0.8197], ["Al", 0.246, 0.9883, 0.5579], ["Al", 0.0925, 0.9759, 0.7667], ["O", 0.0145, 0.7022, 0.9279], ["O", 0.45, 0.9056, 0.3052], ["O", 0.8454, 0.5559, 0.1811], ["O", 0.8756, 0.8117, 0.5121], ["O", 0.0423, 0.4518, 0.7415], ["Al", 0.2784, 0.5945, 0.7338], ["Al", 0.0375, 0.3079, 0.5524], ["O", 0.0383, 0.4824, 0.027], ["Al", 0.5248, 0.3613, 0.5161], ["O", 0.1616, 0.2879, 0.6359], ["O", 0.2261, 0.6307, 0.6043], ["Al", 0.791, 0.6846, 0.2195], ["O", 0.7921, 0.1211, 0.5042], ["O", 0.1837, 0.6725, 0.0859], ["O", 0.1323, 0.2874, 0.8807], ["Al", 0.3712, 0.7872, 0.2797], ["Zn", 0.9776, 0.7398, 0.4156], ["O", 0.9136, 0.2966, 0.64], ["O", 0.17, 0.8343, 0.7531], ["Al", 0.0069, 0.2094, 0.887], ["O", 0.5298, 0.8093, 0.909], ["O", 0.1266, 0.9874, 0.9117], ["Zn", 0.9336, 0.0924, 0.4109], ["O", 0.2518, 0.4892, 0.9977], ["O", 0.1959, 0.8989, 0.4555], ["O", 0.5152, 0.4932, 0.436], ["Zn", 0.6592, 0.0426, 0.4529], ["O", 0.2291, 0.061, 0.2376], ["Al", 0.1636, 0.369, 0.7616], ["Zn", 0.1594, 0.3567, 0.0297], ["O", 0.3522, 0.9391, 0.8374], ["Zn", 0.3372, 0.5935, 0.0962], ["O", 0.4545, 0.314, 0.9534], ["Al", 0.2932, 0.2172, 0.6302], ["O", 0.4218, 0.7145, 0.1621], ["O", 0.9826, 0.1608, 0.0235], ["Al", 0.309, 0.1493, 0.1562], ["Al", 0.3164, 0.8335, 0.7397], ["O", 0.3103, 0.1202, 0.0016], ["O", 0.6306, 0.8837, 0.5179], ["O", 0.7747, 0.7631, 0.7173], ["Zn", 0.0741, 0.5589, 0.6126], ["O", 0.5011, 0.0604, 0.4951], ["Al", 0.9051, 0.7913, 0.6529]]}, "structure_after_r2scan": {"lattice_angstrom": [[11.802, 0.045, 0.088], [0.045, 11.69, 0.18], [0.088, 0.18, 12.208]], "sites_fractional": [["O", 0.0496, 0.4435, 0.2715], ["O", 0.8964, 0.7733, 0.2856], ["Al", 0.1854, 0.8127, 0.118], ["O", 0.2558, 0.457, 0.3747], ["O", 0.1017, 0.6516, 0.4115], ["Al", 0.297, 0.3621, 0.2645], ["O", 0.8392, 0.185, 0.3059], ["Zn", 0.733, 0.9174, 0.0697], ["O", 0.245, 0.2886, 0.1519], ["Al", 0.4173, 0.1809, 0.4508], ["O", 0.5404, 0.9308, 0.7087], ["Al", 0.1117, 0.5046, 0.3861], ["O", 0.2953, 0.4468, 0.7564], ["Al", 0.9492, 0.9004, 0.2288], ["O", 0.723, 0.1641, 0.0836], ["Al", 0.5029, 0.9459, 0.844], ["O", 0.8891, 0.3068, 0.8734], ["Zn", 0.4645, 0.8252, 0.0556], ["Al", 0.6665, 0.5439, 0.4264], ["O", 0.2926, 0.1222, 0.5188], ["Al", 0.9651, 0.4736, 0.1542], ["Al", 0.2672, 0.9886, 0.9487], ["Al", 0.5238, 0.0011, 0.2229], ["Al", 0.4067, 0.1874, 0.888], ["O", 0.3808, 0.6996, 0.7726], ["O", 0.0461, 0.8766, 0.1197], ["Al", 0.505, 0.6682, 0.8561], ["O", 0.6284, 0.3457, 0.6172], ["O", 0.0201, 0.2224, 0.4402], ["Zn", 0.7276, 0.7642, 0.4634], ["Al", 0.7657, 0.1067, 0.2115], ["O", 0.5698, 0.2547, 0.4138], ["O", 0.4762, 0.5607, 0.9586], ["O", 0.8419, 0.985, 0.1765], ["O", 0.1737, 0.617, 0.8367], ["O", 0.7614, 0.0367, 0.7364], ["O", 0.4015, 0.2953, 0.5503], ["O", 0.6447, 0.0565, 0.2857], ["Al", 0.3918, 0.5347, 0.3591], ["Al", 0.4929, 0.9334, 0.573], ["Zn", 0.7493, 0.4225, 0.2222], ["Zn", 0.2351, 0.7291, 0.4765], ["O", 0.3727, 0.2482, 0.3254], ["Zn", 0.0019, 0.0041, 0.0221], ["Zn", 0.5788, 0.1229, 0.0343], ["Zn", 0.8475, 0.2603, 0.0313], ["Al", 0.7248, 0.6238, 0.6889], ["O", 0.7689, 0.7577, 0.0978], ["O", 0.3426, 0.1969, 0.7631], ["O", 0.7437, 0.4235, 0.3839], ["O", 0.2967, 0.8843, 0.0471], ["O", 0.4626, 0.1324, 0.1635], ["O", 0.6121, 0.3714, 0.1616], ["Zn", 0.6964, 0.9077, 0.6683], ["Al", 0.1758, 0.9535, 0.3158], ["Zn", 0.3686, 0.4381, 0.8975], ["O", 0.7931, 0.4972, 0.7392], ["O", 0.9774, 0.0953, 0.8026], ["O", 0.3945, 0.4742, 0.2234], ["O", 0.148, 0.0338, 0.6542], ["Zn", 0.969, 0.2939, 0.3016], ["O", 0.5204, 0.0827, 0.8964], ["Zn", 0.7423, 0.263, 0.4258], ["O", 0.351, 0.8911, 0.6087], ["Zn", 0.8176, 0.1639, 0.6509], ["Al", 0.9027, 0.3964, 0.754], ["Zn", 0.8924, 0.7626, 0.0002], ["O", 0.6947, 0.664, 0.3355], ["Zn", 0.6319, 0.4373, 0.7327], ["Zn", 0.5306, 0.4307, 0.0459], ["O", 0.9972, 0.6839, 0.6819], ["O", 0.0462, 0.4459, 0.5038], ["Al", 0.1312, 0.5897, 0.9784], ["O", 0.2253, 0.8234, 0.2557], ["O", 0.7022, 0.6133, 0.5477], ["O", 0.0218, 0.9674, 0.3339], ["O", 0.5969, 0.5973, 0.7646], ["O", 0.8872, 0.3455, 0.1582], ["O", 0.5749, 0.9467, 0.0957], ["O", 0.958, 0.891, 0.7498], ["O", 0.853, 0.9324, 0.9522], ["Zn", 0.5275, 0.2701, 0.255], ["O", 0.3649, 0.6786, 0.3831], ["Al", 0.0725, 0.7228, 0.7992], ["Al", 0.8699, 0.9916, 0.8205], ["Al", 0.2394, 0.9879, 0.5562], ["Al", 0.0884, 0.9757, 0.77], ["O", 0.0129, 0.7002, 0.9305], ["O", 0.447, 0.9056, 0.2996], ["O", 0.8486, 0.5591, 0.1857], ["O", 0.8787, 0.8209, 0.5155], ["O", 0.0411, 0.4509, 0.7391], ["Al", 0.278, 0.5951, 0.7355], ["Al", 0.0362, 0.3044, 0.5569], ["O", 0.041, 0.48, 0.0332], ["Al", 0.5304, 0.3572, 0.515], ["O", 0.1621, 0.2884, 0.6393], ["O", 0.227, 0.6322, 0.6083], ["Al", 0.793, 0.6885, 0.2252], ["O", 0.7868, 0.1151, 0.5039], ["O", 0.1851, 0.6716, 0.0842], ["O", 0.1349, 0.2877, 0.8815], ["Al", 0.3725, 0.7836, 0.2762], ["Zn", 0.9843, 0.7559, 0.4176], ["O", 0.9117, 0.2942, 0.6445], ["O", 0.1678, 0.8333, 0.7608], ["Al", 0.0075, 0.2098, 0.8888], ["O", 0.5325, 0.8075, 0.9073], ["O", 0.1276, 0.9879, 0.9102], ["Zn", 0.9326, 0.0853, 0.415], ["O", 0.2566, 0.4872, 1.0], ["O", 0.2025, 0.9001, 0.4509], ["O", 0.5175, 0.4924, 0.437], ["Zn", 0.654, 0.0417, 0.4445], ["O", 0.2282, 0.0588, 0.2294], ["Al", 0.1646, 0.3688, 0.7616], ["Zn", 0.1593, 0.3518, 0.0291], ["O", 0.3529, 0.941, 0.837], ["Zn", 0.3391, 0.587, 0.1007], ["O", 0.4668, 0.3128, 0.9416], ["Al", 0.2961, 0.2193, 0.6309], ["O", 0.423, 0.7118, 0.1611], ["O", 0.9875, 0.1642, 0.0249], ["Al", 0.3081, 0.1477, 0.1455], ["Al", 0.3142, 0.8368, 0.7432], ["O", 0.3127, 0.1232, 0.9955], ["O", 0.6285, 0.8816, 0.5195], ["O", 0.7707, 0.7629, 0.7111], ["Zn", 0.0734, 0.5604, 0.6102], ["O", 0.4963, 0.0577, 0.4924], ["Al", 0.9051, 0.7947, 0.6539]]}, "run_times": ["r²SCAN and HSE06 on the channel's crystal in our DFT code (8 atoms): 8 s on 16 vCPUs (Intel Xeon).", "melt, quench and vibrations of the glass with PET-MAD, 6 runs (131 atoms): 1,614 to 3,721 s each on 4 vCPUs (AMD EPYC, Intel Xeon).", "r²SCAN relaxation of the glass in our DFT code, 6 runs (131 atoms): 210 to 598 s each on 16 vCPUs (AMD EPYC, Intel Xeon).", "levels of the glass in our DFT code, once with HSE06 and twice with dielectric-dependent PBE0, 6 runs (131 atoms): 362 to 764 s each on 16 vCPUs (AMD EPYC, Intel Xeon).", "melt and quench of the insulator on the channel with PET-MAD, 10 runs (302 atoms): 1,269 to 4,414 s each on 16 vCPUs (AMD EPYC).", "r²SCAN relaxation of the stack in our DFT code, 10 runs (398 atoms): 217 to 685 s each on 16 vCPUs (Intel Xeon)."]}